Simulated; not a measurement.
{"formula": "MoCo2Ru", "space_group": "P4/mmm", "property": "optical response and colour of a metal", "method": {"name": "r²SCAN", "program": "dft", "known_error": "In our tests on 21 metals, its reflectance near 633 nm missed the measured one by 4 percentage points in the median, but by 19 to 28 in copper, TiN and AuAl₂, and in an earlier test by 38 in VN."}, "notes": ["The spectrum is that of independent particles, without local fields or spin–orbit coupling. The free electrons' damping isn't calculated, but taken as 0.1 eV. The transitions between bands are smeared by 0.1 eV, and their lifetimes, which would smooth peaks and dips, are left out.", "A reflectance is a flat surface's at normal incidence, and the colour is that of its mirror reflection in daylight. They and ε are means over polarisations. The film is free-standing and has that mean ε, and the sunlight is AM1.5G. The sphere is far smaller than the wavelength, and a value for a range is a mean over photon energy.", "These are the figures of the magnetic order that is given, and can change much with that order. The plasma energy and colour can be far off if the moments are false.", "The lowest plasmon is taken as the first energy at which ε₁ rises through zero with an ε₂ under 2, or under 5 if that zero is sharp. The strongest peak of energy loss can lie far higher. Over 8 eV ε₁ often grazes zero, so the plasmon can be many eV wide, and another zero could have counted. Its energy hasn't been tested against measurement.", "The remaining notes are on the crystal's structure and ground state.", "r²SCAN puts the magnetic metals Cr, Fe and Co too low in energy beside many of their compounds, so one that has been made can seem unstable, most of all where that element is among its competing phases.", "r²SCAN can give a metal moments that are too large, or that the real one lacks, and can choose the wrong order."], "structure": {"cell": {"a": 3.691, "c": 3.674}, "sites": [["Mo", "1a", 0, 0, 0], ["Co", "2e", 0, 0.5, 0.5], ["Ru", "1c", 0.5, 0.5, 0]], "relaxed_in": "r²SCAN", "starting_structure": "a calculated one from the Alexandria database"}, "values": {"unscreened_plasma_energy_of_free_electrons_eV": 5.72, "least_unscreened_plasma_energy_over_polarisations_eV": 5.65, "polarisation_of_plasmon_and_onset": "none, as they are those of the mean ε", "lowest_plasmon_eV": 9.61, "interband_onset_eV": null, "reflectance_percent": {"450 nm": 68, "550 nm": 68, "633 nm": 68, "650 nm": 68}, "permittivity_at_633_nm": {"ε1": -3.7, "ε2": 48}, "interband_ε2": {"0.5 eV": 51, "0.75 eV": 72, "1 eV": 69, "1.25 eV": 61, "1.5 eV": 54, "2 eV": 47, "3 eV": 29, "5 eV": 7.4}, "plasmonic_quality_−ε1/ε2_at_633_nm": 0.08, "colour_CIELAB": {"L*": 86, "a*": -1, "b*": 0, "C*": 1}, "sunlight_absorbed_by_an_opaque_piece_percent": 31, "daylight_through_a_10_nm_film_percent": 8, "width_of_hyperbolic_range_eV": 0.0, "absorption_of_a_small_sphere_in_water_um2_per_um3": {"400 to 700 nm": 6.8, "700 to 1350 nm": 2.4}, "mean_interband_ε2_from_800_to_2500_nm": 64}, "ground_state": {"method": "r²SCAN", "program": "dft", "energy_above_hull_meV_per_atom": 136, "magnetic_order": "antiferromagnetic"}, "notes_on_the_results": {"notes": ["The free electrons' plasma energy is 5.72 eV (5.6 across c and 5.9 along c). The mean ε₁ first rises through zero at 0.64 eV, but with an ε₂ of 78 that is too damped to count as a plasmon. The lowest zero that is sharp, or has little loss, is the plasmon at 9.61 eV.", "Up to 8 eV, the mean ε₂ of the transitions between bands has a local peak of 72 at 0.8 eV. It is already over 1 at 0.3 eV, the lowest energy that is looked at, so no onset is given. A clear window, in which it stays under 1 just above the plasmon, is looked for only where the plasmon lies under 5 eV.", "The absorption of a small sphere of it in water has no strong, clear peak between 0.5 and 5 eV, but rises to 42 μm² per μm³ by 5 eV. The sphere's plasmon needs ε₁ near −3.5 and a small ε₂.", "From 1.22 eV to 1.89 eV, ε₁ is negative for one polarisation and positive for another, and that is the widest of several such stretches. But to count as hyperbolic it has to be larger in size than ε₂ in both, and no such range is 0.05 eV wide. Within that stretch it comes nearest at 1.79 eV, where ε is −4.4 + 50i across c and 4.9 + 55i along c."]}, "run_times": {"this_property": ["r²SCAN single point with independent-particle optics (4 atoms, 4,056 k-points, 2,028-point k-mesh for the optics, 71 bands, k·p interpolation between the k-points, spin-polarised): 73 s on 16 vCPUs (Intel Xeon)."]}}